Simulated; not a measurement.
{"formula": "Ca3MoO6", "space_group": "R-3", "property": "spin–orbit splittings at the band edges", "method": {"name": "r²SCAN with spin–orbit coupling", "program": "dft", "known_error": "In our tests on 11 semiconductors with no atom heavier than tellurium, r²SCAN's split-off energies were typically 5% under the measured ones (in Carrier and Wei, arXiv:cond-mat/0403409), while its gaps are usually too narrow, and its spin splittings have had only one test against measurement (Sakano et al., arXiv:1205.3005)."}, "notes": ["The bands, and so the gap, were made self-consistent with spin–orbit coupling, with no atom moved.", "The crystal has an inversion, which with time reversal keeps every level twofold, so no band's spins are split.", "Coordinates of k are in the reciprocal axes of the conventional cell.", "The remaining notes are on the crystal's structure and ground state.", "The gap in r²SCAN is typically 20 to 30% too narrow, by our tests."], "values": {"r²SCAN_gap_without_the_coupling_eV": 2.99, "r²SCAN_gap_with_the_coupling_eV": 2.98, "valence_top_at": "near k = (0.91, −0.32, 0.01)", "conduction_bottom_at": "zone-boundary point k = (0.5, 0.5, 0)", "valence_spin_splitting_meV": 0, "valence_spin_splitting_coefficient_α_eV_Å": 0, "conduction_spin_splitting_meV": 0, "conduction_spin_splitting_coefficient_α_eV_Å": 0}, "structure": {"cell": {"a": 9.346, "c": 10.937}, "sites": [["Ca", "18f", 0.0423, 0.27, 0.2047], ["Mo", "3a", 0, 0, 0], ["Mo", "3b", 0, 0, 0.5], ["O", "18f", 0.0264, 0.1775, 0.8961], ["O", "18f", 0.0269, 0.185, 0.4037]], "relaxed_in": "r²SCAN", "starting_structure": "a calculated one from the Alexandria database"}, "ground_state": {"method": "r²SCAN", "program": "dft", "energy_above_hull_meV_per_atom": 0, "magnetic_order": "none"}, "notes_on_the_results": {"notes": ["Without the coupling, neither edge is a threefold level that lies clear of the other bands, so no split-off energy is given."]}, "run_times": {"this_property": ["r²SCAN+SOC single point with band energies (20 atoms, 54 k-points, with a search for the band edges): 4.2 min on 16 vCPUs (AMD EPYC)."]}}